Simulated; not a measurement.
{"material": "amorphous SiO₂/largely crystalline HfO₂ with an oxide layer of 50% Al and 50% La", "family": "dipole layers between amorphous silica and largely crystalline hafnia", "design": {"dopant": "Al", "codopant": "La", "share": 50}, "added_cations_1e14_per_cm2": {"Al": 3.63, "La": 3.63}, "method": "Learned potentials made this structure. NEP89 quenched the two films, and PET-MAD relaxed them, and then, with every mass set to 25 u, melted the middle of the stack at 5000 K, held it at 3200 K for 4.5 ps, cooled it to 1400 K in 9 ps and then to 100 K, and relaxed it. r²SCAN at 500 eV (PAW, Γ point, dipole correction) then relaxed it for up to 12 steps, towards 0.12 eV/Å. Atoms tagged 0 stayed where the potentials put them, and those tagged 2 moved as one body. The undoped stacks' and crystalline oxides' values were calculated beforehand in the DFT code, with the same PAW files. A threshold shift is the vacuum step of a blank, which is the same stack with a layer of HfO₂, less this stack's.", "check_against_measurements": "This method missed its check: for six elements, differences between mean shifts were 0.32 V off, where 0.25 was allowed and predicting no change gives 0.44. That supports a large change's direction, and not its size. The other quantities are unchecked. Measured with Al alone, in other stacks: +40 mV for each 10¹⁴/cm² (Suarez-Segovia et al., IEEE Electron Device Letters), and +0.12 V for 0.56 nm of its oxide (Zheng et al., IEEE Transactions on Electron Devices, 2022).", "limits": "There is no silicon channel, gate metal or fixed charge, and the layer was put at the interface by hand. The potentials have no explicit long-range electrostatics. PET-MAD's energies favour large dipoles more than r²SCAN's do, so it probably exaggerates differences between layers. The slab's free faces can set its gap. The melt's height is fixed by an assumed volume for each oxide, which the added thickness mostly repeats.", "note": "This is one small glass. Its step scatters from glass to glass by 0.6 to 1.2 V, depending on the layer, so only the mean of many is a prediction. A state's shares are as the DFT code divides it among the atoms, and another division would give other shares.", "zero_of_the_shifts": "The blank only adds HfO₂ to HfO₂, which should shift nothing, yet its vacuum step lies 0.26 ± 0.05 V from that of the stack with no layer, for an unknown cause. So the zero of these shifts is unsure by about that much, and those from the blank were mostly more negative than the measured ones.", "threshold_shift_of_all_cells_V": {"mean": -0.405, "standard_error": 0.08, "cells": 128, "mean_from_the_stack_with_no_layer": -0.14}, "r2SCAN": {"vacuum_step_hafnia_less_silica_eV": -2.029, "slab_gap_eV": 3.705, "highest_filled_state_shares": {"O": 0.95, "Si": 0.04, "Hf": 0.0, "La": 0.0, "Al": 0.01}, "lowest_empty_state_shares": {"O": 0.41, "Si": 0.0, "Hf": 0.3, "La": 0.3, "Al": 0.0}, "threshold_shift_V": 1.061, "largest_force_left_eV_per_angstrom": 0.059, "dopants": {"Al": {"effective_coordination_number": 3.96, "oxygen_bond_angstrom": 1.75, "share_of_its_oxygens_on_Si": 0.73, "share_of_its_oxygens_on_Hf": 0.4}, "La": {"effective_coordination_number": 4.61, "oxygen_bond_angstrom": 2.403, "share_of_its_oxygens_on_Si": 0.29, "share_of_its_oxygens_on_Hf": 0.67}}, "Si_O_Si_bridges": 41, "oxygens_on_one_Si": 14, "O_O_bonds": 0}, "structure_from_the_learned_potentials": {"cell_angstrom": [10.5, 10.5, 29.0], "elements": "O O O Si O O Si O O Si Si Si O O Si Si O Si O Si O Si Si Si O O Si O Si O O O Si Si O O Si O O Si O O Si O O O O O O O O O O Si O Si Si O O Si O O O O O O O O Si O O O O Hf Hf O O O O O O O O Hf Hf O O Hf O O O Hf O O O O Hf Hf O O O O Hf O Hf O O O Hf O Hf Hf O O O O O Hf Hf Hf O O O Hf Hf O O Hf O Hf O O O Hf O Hf O O O O Hf O Hf O La O O La O O O O O Al La O Al Al O La Al O O O", "tags": "01101111001111000100001000001101110101111011110100001100111001111000101021211221222121121211111111222211122221221211122112212211122222112112221111111111111111111111", "positions_angstrom": [[9.99, 1.163, 5.363], [6.602, 1.096, 10.702], [2.476, 0.762, 14.777], [6.334, 0.602, 7.153], [10.327, 8.653, 9.356], [7.319, 7.942, 14.703], [8.556, 8.373, 13.692], [9.547, 0.768, 9.556], [8.33, 4.993, 7.856], [7.31, 4.896, 9.12], [0.182, 1.901, 9.301], [4.388, 8.656, 9.9], [5.698, 9.206, 10.657], [1.08, 4.177, 12.932], [10.016, 8.405, 7.744], [2.273, 7.023, 6.973], [2.165, 5.665, 6.075], [7.921, 6.035, 11.822], [5.89, 4.426, 8.439], [10.462, 2.546, 6.152], [2.137, 4.033, 8.144], [7.879, 7.685, 5.93], [4.337, 3.475, 11.092], [8.198, 4.75, 6.239], [9.816, 9.944, 7.243], [5.176, 10.099, 6.601], [4.969, 8.501, 6.823], [7.59, 0.715, 6.134], [7.296, 2.476, 11.071], [7.268, 6.028, 10.277], [8.616, 7.689, 7.367], [6.783, 5.583, 12.955], [2.523, 4.621, 13.399], [9.634, 9.831, 10.264], [2.608, 6.528, 8.498], [7.789, 3.478, 9.913], [9.007, 10.452, 5.918], [3.915, 2.058, 10.462], [3.841, 4.648, 10.105], [6.831, 10.152, 10.065], [2.489, 0.611, 12.019], [3.49, 7.952, 6.378], [3.079, 0.006, 13.399], [10.071, 10.227, 11.804], [0.02, 3.024, 10.394], [4.957, 7.48, 18.115], [8.546, 9.016, 5.166], [9.993, 8.143, 14.328], [6.987, 0.029, 8.518], [0.841, 7.789, 7.022], [8.214, 6.169, 5.396], [1.482, 3.083, 5.792], [5.766, 5.635, 15.555], [9.162, 0.612, 12.864], [6.249, 7.796, 6.085], [5.566, 3.624, 7.04], [2.451, 5.141, 9.342], [8.312, 7.534, 12.326], [1.614, 1.166, 9.524], [2.477, 4.132, 6.56], [10.492, 2.224, 7.735], [9.186, 5.094, 11.829], [3.441, 9.974, 9.737], [3.745, 7.639, 10.97], [3.73, 3.85, 12.563], [5.664, 2.043, 7.353], [4.088, 3.887, 6.412], [4.992, 8.235, 8.412], [2.866, 0.811, 10.443], [6.736, 4.058, 5.992], [1.324, 5.359, 10.428], [9.41, 3.754, 5.809], [3.553, 0.405, 21.82], [8.557, 7.132, 19.639], [2.14, 5.661, 22.305], [5.556, 1.352, 15.562], [2.195, 7.711, 18.061], [8.761, 2.163, 23.785], [8.763, 9.159, 23.786], [2.381, 5.81, 20.057], [1.025, 0.412, 22.02], [6.276, 3.913, 22.02], [0.703, 9.162, 23.832], [6.057, 5.816, 17.51], [10.057, 0.411, 23.412], [8.13, 9.328, 10.451], [4.743, 4.996, 18.942], [2.141, 9.161, 22.305], [5.29, 0.547, 18.183], [8.762, 5.663, 23.787], [4.688, 0.103, 13.427], [0.886, 6.127, 18.567], [6.91, 3.97, 17.842], [4.319, 9.469, 16.016], [2.671, 0.267, 18.153], [10.213, 0.697, 18.863], [3.512, 7.669, 19.595], [3.855, 0.564, 19.763], [8.804, 7.406, 21.828], [3.511, 9.159, 23.778], [8.805, 0.407, 21.829], [0.702, 2.162, 23.833], [1.756, 3.73, 16.507], [2.215, 9.232, 20.174], [0.886, 9.707, 18.465], [6.277, 0.414, 22.02], [3.552, 3.909, 21.822], [1.024, 3.911, 22.017], [4.804, 7.411, 23.407], [1.335, 4.028, 18.55], [7.393, 9.163, 22.313], [2.139, 2.163, 22.305], [9.754, 5.453, 19.45], [5.95, 2.162, 23.833], [4.764, 2.469, 19.906], [7.665, 2.912, 15.197], [7.683, 2.346, 20.105], [4.804, 0.411, 23.405], [10.057, 3.911, 23.411], [5.844, 9.643, 14.818], [7.499, 8.915, 19.93], [1.026, 7.411, 22.019], [6.278, 7.413, 22.022], [6.365, 3.76, 19.75], [4.804, 3.911, 23.406], [5.951, 5.661, 23.834], [5.93, 3.3, 11.632], [6.257, 9.074, 18.35], [7.187, 5.612, 20.215], [7.391, 2.163, 22.312], [3.51, 2.16, 23.775], [3.511, 5.663, 23.777], [0.704, 5.66, 23.832], [10.057, 7.411, 23.411], [5.023, 7.861, 13.72], [3.185, 3.765, 19.47], [3.554, 7.407, 21.82], [2.2, 2.101, 20.22], [1.01, 5.683, 16.586], [8.802, 3.91, 21.829], [7.392, 5.662, 22.314], [5.951, 9.164, 23.833], [3.929, 0.856, 16.629], [4.783, 9.252, 19.891], [10.108, 2.725, 19.867], [0.563, 2.247, 16.303], [10.246, 7.955, 18.816], [5.86, 3.399, 14.225], [7.026, 9.836, 16.603], [7.478, 7.165, 17.902], [0.751, 9.823, 16.413], [8.052, 9.977, 13.46], [2.896, 4.09, 14.901], [6.201, 6.674, 14.197], [1.438, 7.774, 15.321], [2.736, 6.25, 13.418], [0.738, 0.786, 15.367], [3.576, 7.635, 12.7], [2.579, 8.938, 13.454], [7.601, 1.666, 16.881], [0.227, 4.41, 11.399], [3.37, 2.878, 17.434], [10.088, 0.953, 14.104], [8.348, 1.945, 12.254]]}, "structure_after_r2SCAN": {"cell_angstrom": [10.5, 10.5, 29.0], "elements": "O O O Si O O Si O O Si Si Si O O Si Si O Si O Si O Si Si Si O O Si O Si O O O Si Si O O Si O O Si O O Si O O O O O O O O O O Si O Si Si O O Si O O O O O O O O Si O O O O Hf Hf O O O O O O O O Hf Hf O O Hf O O O Hf O O O O Hf Hf O O O O Hf O Hf O O O Hf O Hf Hf O O O O O Hf Hf Hf O O O Hf Hf O O Hf O Hf O O O Hf O Hf O O O O Hf O Hf O La O O La O O O O O Al La O Al Al O La Al O O O", "tags": "01101111001111000100001000001101110101111011110100001100111001111000101021211221222121121211111111222211122221221211122112212211122222112112221111111111111111111111", "positions_angstrom": [[9.99, 1.163, 5.363], [6.548, 1.092, 10.682], [2.422, 0.806, 14.644], [6.334, 0.602, 7.153], [10.324, 8.638, 9.352], [7.275, 7.981, 14.586], [8.514, 8.415, 13.591], [9.531, 0.766, 9.539], [8.33, 4.993, 7.856], [7.31, 4.896, 9.12], [0.179, 1.887, 9.287], [4.381, 8.682, 9.866], [5.684, 9.191, 10.663], [1.085, 4.188, 12.918], [10.016, 8.405, 7.744], [2.273, 7.023, 6.973], [2.165, 5.665, 6.075], [7.943, 6.049, 11.765], [5.89, 4.426, 8.439], [10.462, 2.546, 6.152], [2.137, 4.033, 8.144], [7.879, 7.685, 5.93], [4.331, 3.504, 11.029], [8.198, 4.75, 6.239], [9.816, 9.944, 7.243], [5.176, 10.099, 6.601], [4.969, 8.501, 6.823], [7.59, 0.715, 6.134], [7.261, 2.474, 11.005], [7.282, 6.05, 10.239], [8.616, 7.689, 7.367], [6.783, 5.618, 12.869], [2.543, 4.654, 13.328], [9.617, 9.822, 10.23], [2.608, 6.528, 8.498], [7.8, 3.474, 9.875], [9.007, 10.452, 5.918], [3.891, 2.112, 10.369], [3.851, 4.705, 10.078], [6.805, 10.144, 10.056], [2.418, 0.686, 11.908], [3.49, 7.952, 6.378], [3.026, 0.058, 13.26], [10.052, 10.214, 11.763], [0.055, 2.981, 10.414], [4.776, 7.518, 17.869], [8.546, 9.016, 5.166], [9.946, 8.21, 14.223], [6.987, 0.029, 8.518], [0.841, 7.789, 7.022], [8.214, 6.169, 5.396], [1.482, 3.083, 5.792], [5.663, 5.698, 15.367], [9.118, 0.633, 12.763], [6.249, 7.796, 6.085], [5.566, 3.624, 7.04], [2.443, 5.147, 9.329], [8.328, 7.553, 12.238], [1.608, 1.139, 9.416], [2.477, 4.132, 6.56], [10.492, 2.224, 7.735], [9.191, 5.09, 11.795], [3.491, 10.029, 9.675], [3.677, 7.662, 10.88], [3.733, 3.857, 12.506], [5.664, 2.043, 7.353], [4.088, 3.887, 6.412], [4.992, 8.235, 8.412], [2.862, 0.853, 10.347], [6.736, 4.058, 5.992], [1.314, 5.345, 10.418], [9.41, 3.754, 5.809], [3.356, 0.452, 21.529], [8.382, 7.206, 19.359], [1.944, 5.709, 22.014], [5.516, 1.426, 15.37], [2.014, 7.756, 17.761], [8.565, 2.21, 23.494], [8.567, 9.206, 23.495], [2.18, 5.885, 19.789], [0.829, 0.459, 21.729], [6.08, 3.96, 21.729], [0.507, 9.21, 23.541], [5.907, 5.881, 17.311], [9.861, 0.458, 23.121], [8.113, 9.33, 10.426], [4.567, 5.048, 18.721], [1.945, 9.209, 22.015], [5.178, 0.626, 17.986], [8.566, 5.71, 23.496], [4.63, 0.163, 13.272], [0.695, 6.186, 18.292], [6.725, 4.015, 17.58], [4.32, 9.541, 15.869], [2.536, 0.301, 17.876], [10.0, 0.789, 18.539], [3.316, 7.721, 19.312], [3.692, 0.627, 19.494], [8.608, 7.453, 21.537], [3.315, 9.206, 23.487], [8.609, 0.454, 21.538], [0.506, 2.21, 23.542], [1.613, 3.783, 16.288], [2.011, 9.274, 19.893], [0.709, 9.788, 18.218], [6.081, 0.461, 21.729], [3.355, 3.956, 21.531], [0.827, 3.959, 21.726], [4.608, 7.459, 23.116], [1.175, 4.104, 18.302], [7.196, 9.21, 22.022], [1.943, 2.21, 22.014], [9.55, 5.505, 19.143], [5.754, 2.209, 23.542], [4.594, 2.522, 19.677], [7.735, 2.931, 15.108], [7.521, 2.391, 19.793], [4.608, 0.458, 23.115], [9.861, 3.958, 23.12], [5.82, 9.718, 14.634], [7.298, 8.97, 19.688], [0.83, 7.458, 21.728], [6.082, 7.46, 21.731], [6.186, 3.799, 19.474], [4.608, 3.958, 23.115], [5.755, 5.708, 23.543], [5.916, 3.325, 11.552], [6.059, 9.132, 18.103], [6.995, 5.677, 19.922], [7.195, 2.21, 22.021], [3.313, 2.207, 23.485], [3.315, 5.71, 23.486], [0.508, 5.708, 23.541], [9.86, 7.458, 23.12], [4.995, 7.934, 13.565], [3.022, 3.814, 19.216], [3.357, 7.454, 21.53], [2.01, 2.139, 19.938], [0.831, 5.714, 16.329], [8.606, 3.957, 21.538], [7.196, 5.71, 22.023], [5.755, 9.211, 23.542], [3.867, 0.952, 16.407], [4.579, 9.296, 19.626], [9.941, 2.814, 19.575], [0.459, 2.277, 16.137], [10.084, 8.031, 18.592], [5.938, 3.471, 14.141], [6.974, 9.91, 16.436], [7.309, 7.249, 17.642], [0.627, 9.853, 16.209], [7.99, 10.012, 13.349], [2.926, 4.16, 14.833], [6.154, 6.74, 14.045], [1.399, 7.794, 15.166], [2.735, 6.282, 13.316], [0.678, 0.82, 15.218], [3.53, 7.682, 12.593], [2.541, 8.991, 13.323], [7.611, 1.661, 16.782], [0.226, 4.392, 11.385], [3.222, 2.908, 17.247], [10.026, 1.005, 13.99], [8.314, 1.967, 12.18]]}, "run_times": ["melt and quench of 2 cells with the learned potential PET-MAD, 64 runs (164 atoms): 2,289 to 4,539 s each on 4 vCPUs (AMD EPYC, Intel Xeon).", "r²SCAN relaxation, 128 runs (164 atoms): 127 to 995 s each on 16 vCPUs (AMD EPYC, Intel Xeon).", "HSE06 single point, 4 runs (164 atoms): 463 to 758 s each on 16 vCPUs (AMD EPYC)."]}